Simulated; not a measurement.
{"formula": "KPdAlF6", "space_group": "P312", "property": "effective masses", "method": {"name": "r²SCAN without spin–orbit coupling or phonons, as the bare bands' conductivity masses, averaged over each edge's carriers at 300 K", "program": "The DFT code and BoltzTraP2 26.3.1"}, "notes": ["A carrier's mass is the harmonic mean over directions.", "The distance to the next band is the least at one k-point, among the states within 0.1 eV of the edge.", "The masses are averaged over magnetic domains.", "The moments are held in their order, which a real crystal may have lost at 300 K. Another order, even of nearly the same energy, can halve or double a heavy mass.", "Values are capped at 50 mₑ. A heavier mass is only rough, and the interpolation's noise can make it far too light.", "The remaining notes are on the crystal's structure and ground state.", "r²SCAN can choose the wrong magnetic order, or give one to a crystal that really has none."], "caution": "Some of these results are doubtful; see the notes after them.", "values": {"electron_mass_mₑ": 46, "electron_masses_by_direction_mₑ": {"in the ab plane": 34, "along c": "over 50"}, "electron_density_of_states_mass_mₑ": 19, "effective_density_of_conduction_states_at_300_K_per_cm3": 2.1e+21, "distance_to_the_next_conduction_band_of_its_spin_eV": 0.03, "hole_mass_mₑ": 42, "hole_masses_by_direction_mₑ": {"in the ab plane": 28, "along c": "over 50"}, "hole_density_of_states_mass_mₑ": 23, "effective_density_of_valence_states_at_300_K_per_cm3": 2.8e+21, "distance_to_the_next_valence_band_of_its_spin_eV": 0.04}, "structure": {"cell": {"a": 5.378, "c": 5.551}, "sites": [["K", "1a", 0, 0, 0], ["Pd", "1d", "1/3", "2/3", 0.5], ["Al", "1f", "2/3", "1/3", 0.5], ["F", "6l", 0.3945, 0.0503, 0.6865]], "relaxed_in": "r²SCAN", "starting_structure": "a calculated one from the Alexandria database"}, "ground_state": {"method": "r²SCAN", "program": "dft", "energy_above_hull_meV_per_atom": 29, "magnetic_order": "antiferromagnetic", "kind_of_order_is_decided_in_this_method": false}, "notes_on_the_results": {"notes": ["Electrons: 34.5 mₑ in the ab plane and 130 along c, with a harmonic mean of 45.6. Their density-of-states mass, with all bands and valleys, is 19.4 mₑ. At the edge's own wavevector, the next band of its spin lies 0.07 eV higher. Among the states within 0.1 eV of the edge, that vertical distance falls to about 0.03 eV.", "Holes: 28.3 mₑ in the ab plane and 810 along c, with a harmonic mean of 41.7. Their density-of-states mass, with all bands and valleys, is 22.9 mₑ. At the edge's own wavevector, the next band of its spin lies 0.08 eV lower. Among the states within 0.1 eV of the edge, that vertical distance falls to about 0.04 eV.", "The gap of these bands, 2.42 eV, is well under HSE06's, 4.22, so their edges may be other states than the real ones, or have other shapes.", "The magnetic cell is twice as large as the crystal's primitive cell. That folds the bands, so the next band can be the same one, brought from another wavevector.", "The remaining notes are on the crystal's structure and ground state.", "The magnetic order is undecided, since the lowest states are too close to rank with confidence.", "The gap depends on the order: in r²SCAN and on the same k-points, another state, with a net moment of 2.0 μB per formula unit, has a gap that is 0.07 eV narrower.", "Without a U, the gap in r²SCAN of a compound with moments on an open d shell can be several times too narrow."], "on_the_method": {"known_error": "We have no test on magnets or on bands as narrow as its electrons' and holes', whose masses depend strongly on the functional, and whose real carriers often hop as small polarons."}}, "run_times": {"this_property": ["r²SCAN single point with band energies, 4 runs (18 atoms, 162 k-points, spin-polarised): from 53 s (bands at 68 k-points) to 2.5 min (bands at 320 k-points) on 16 vCPUs (Intel Xeon), summing to 6.8 min.", "BoltzTraP2, band interpolation and Boltzmann transport (18 atoms, 14 bands, 68 irreducible k-points): 5 s on 4 vCPUs (Intel Xeon).", "Together these used 1.8 vCPU-hours."]}}